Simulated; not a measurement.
{"formula": "TmO(OH)", "space_group": "P2_1/m", "property": "effective masses", "method": {"name": "r²SCAN without spin–orbit coupling or phonons, as the bare bands' conductivity masses, averaged over each edge's carriers at 300 K", "program": "Our DFT code and BoltzTraP2 26.3.1", "known_error": "We have no test with 4f electrons in the core, and in our tests against HSE06 with spin–orbit coupling, r²SCAN's mean masses were 8% off for the electrons of 12 semiconductors and 13% off for the holes of nine, which were mostly too light."}, "notes": ["A carrier's mass is the harmonic mean over directions.", "The distance to the next band is the least at one k-point, among the states within 0.1 eV of the edge.", "Real 4f levels, which are left out, can lie within the gap, and then take the place of a band edge.", "Coordinates of k are in the reciprocal axes of the conventional cell.", "The remaining notes are on the crystal's structure and ground state.", "Tm is calculated as trivalent, with its 4f electrons held in the core, so their moment and levels are left out. Its PAW file is pslibrary's, regenerated with an added f projector that was set by agreement with VASP.", "Tm's empty 4f level may really lie below the conduction band, and narrow the gap.", "The gap in r²SCAN is usually too narrow, unless a real 4f level lies inside it."], "caution": "The crystal's structure or ground state is in some doubt; see the notes after the results.", "values": {"electron_mass_mₑ": 0.45, "electron_masses_by_direction_mₑ": {"along b": 0.39, "normal to the bc plane": 0.47, "along c": 0.53}, "electron_density_of_states_mass_mₑ": 0.45, "effective_density_of_conduction_states_at_300_K_per_cm3": 7.6e+18, "conduction_bottom_at": "Γ", "distance_to_the_next_conduction_band_eV": 0.53, "hole_mass_mₑ": 1.5, "hole_masses_by_direction_mₑ": {"along a": 0.8, "along b": 1.4, "normal to the ab plane": 24}, "hole_density_of_states_mass_mₑ": 2.5, "effective_density_of_valence_states_at_300_K_per_cm3": 9.7e+19, "valence_top_at": "zone-boundary point k = (0, 0, 0.5)", "distance_to_the_next_valence_band_eV": 0.4}, "structure": {"cell": {"a": 4.239, "b": 3.552, "c": 5.837, "beta": 109.2}, "sites": [["Tm", "2e", 0.1673, 0.25, 0.3115], ["O", "2e", 0.7329, 0.25, 0.4472], ["O", "2e", 0.7509, 0.25, 0.9379], ["H", "2e", 0.517, 0.25, 0.9195]], "relaxed_in": "r²SCAN", "starting_structure": "a calculated one from the Open Quantum Materials Database"}, "ground_state": {"method": "r²SCAN", "program": "our DFT code", "energy_above_hull_meV_per_atom": 0, "magnetic_order_without_4f_moments": "none"}, "notes_on_the_results": {"notes": ["The remaining notes are on the crystal's structure and ground state.", "Learned potentials relaxed some other structures of this formula and put them higher, and DFT didn't calculate them, so one may still be lower."]}, "run_times": {"this_property": ["Our DFT code, r²SCAN single point with band energies, 5 runs (8 atoms, 120 k-points): from 14 s (bands at 180 k-points) to 17 s (bands at 320 k-points) on 4 vCPUs (Intel Xeon), summing to 78 s.", "BoltzTraP2, band interpolation and Boltzmann transport (8 atoms, 3 bands, 700 irreducible k-points): 18 s on 4 vCPUs (AMD EPYC).", "Together these used 6.4 vCPU-minutes."]}}